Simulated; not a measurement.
{"formula": "TmSeF", "space_group": "Pnma", "property": "band gap", "method": {"name": "HSE06, without phonons or spin–orbit coupling", "program": "our DFT code", "known_error": "In our tests on six semiconductors with 4f electrons in the core, HSE06's gap was narrower than the measured one, mostly an edge of absorption, by 0.35 eV on average and by up to 0.6."}, "notes": ["Real 4f levels can lie within the gap, and absorb light below it.", "Coordinates of k are in the reciprocal axes of the conventional cell.", "The remaining notes are on the crystal's structure and ground state.", "Tm is calculated as trivalent, with its 4f electrons held in the core, so their moment and levels are left out. Its PAW file is pslibrary's, regenerated with an added f projector that was set by agreement with VASP.", "Tm's empty 4f level may really lie below the conduction band, and narrow the gap."], "caution": "The crystal's structure or ground state is in some doubt; see the notes after the results.", "structure": {"cell": {"a": 9.781, "b": 4.021, "c": 6.213}, "sites": [["Tm", "4c", 0.0773, 0.25, 0.2322], ["Se", "4c", 0.3333, 0.25, 0.0345], ["F", "4c", 0.4683, 0.25, 0.5926]], "relaxed_in": "r²SCAN", "starting_structure": "a guess, made by putting other elements into another crystal's structure, and relaxing or resizing it with learned potentials"}, "values": {"band_gap_eV": 3.83, "gap_type": "indirect", "valence_top_at": "Γ", "conduction_bottom_at": "zone-boundary point k = (0, 0.5, 0.5)", "least_direct_gap_eV": 4.21, "least_direct_gap_at": "Γ"}, "ground_state": {"method": "r²SCAN", "program": "our DFT code", "energy_above_hull_meV_per_atom": 0, "band_gap_eV": 3.29, "magnetic_order_without_4f_moments": "none"}, "notes_on_the_results": {"notes": ["The remaining notes are on the crystal's structure and ground state.", "Learned potentials relaxed some other structures of this formula and put them higher, and DFT didn't calculate them, so one may still be lower."]}, "run_times": {"this_property": ["Our DFT code, HSE06 single point with band energies (12 atoms, 30 k-points, bands at 7 k-points): 2.9 min on 16 vCPUs (Intel Xeon)."]}}